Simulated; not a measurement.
{"formula": "Cs4In2S5", "space_group": "P-1", "property": "large polarons", "method": {"name": "r²SCAN+rVV10, by Fröhlich's model and Feynman's solution of it, from the band masses, the Born charges and the vibrations at Γ, with the response to a field in r²SCAN", "program": "dft", "known_error": "In our tests on six simple semiconductors and halides, the electrons' coupling lay within 20% of the value that follows from measurements in five (listed by Devreese, arXiv:cond-mat/0004497) and was half of it in CuCl (whose measured phonon we took from memory), and holes, edges of d or f bands and compounds of Pb, Bi or Po weren't tested."}, "notes": ["Spin–orbit coupling is left out. Where an edge is made of the levels of In, other than s levels, it can change that carrier's mass severalfold, and the other values change with the mass.", "Masses are in electron masses, at the polar phonons' energy from each band edge, and α is the Fröhlich coupling. The model leaves out short-range forces, which can trap a carrier whatever its α.", "The remaining notes are on the crystal's structure and ground state.", "The gap in r²SCAN+rVV10 is typically 20 to 30% too narrow, by our tests."], "caution": "Some of these results are doubtful; see the notes after them.", "values": {"electron_frohlich_coupling": null, "electron_polaron_binding_meV": null, "electron_polaron_mass_m_e": null, "hole_frohlich_coupling": null, "hole_polaron_binding_meV": null, "hole_polaron_mass_m_e": null, "mean_longitudinal_polar_phonon_meV": null}, "structure": {"cell": {"a": 7.738, "b": 9.718, "c": 11.177, "alpha": 73.41, "beta": 69.43, "gamma": 84.21}, "sites": [["Cs", "2i", 0.0076, 0.2885, 0.4084], ["Cs", "2i", 0.0413, 0.6863, 0.0468], ["Cs", "2i", 0.2649, 0.9734, 0.1618], ["Cs", "2i", 0.3681, 0.3239, 0.5957], ["In", "2i", 0.3827, 0.9106, 0.6675], ["In", "2i", 0.4664, 0.497, 0.1587], ["S", "2i", 0.2278, 0.0172, 0.8455], ["S", "2i", 0.2422, 0.608, 0.3149], ["S", "2i", 0.2904, 0.0099, 0.4629], ["S", "2i", 0.3204, 0.6453, 0.7295], ["S", "2i", 0.3348, 0.3494, 0.0603]], "relaxed_in": "r²SCAN+rVV10", "starting_structure": "a calculated one from the Materials Project"}, "ground_state": {"method": "r²SCAN+rVV10", "program": "dft", "energy_above_hull_meV_per_atom": 0, "magnetic_order": "none"}, "notes_on_the_results": {"notes": ["A polar vibration is so soft that the coupling depends on small errors in the forces. The lowest polar one lies at 20 cm⁻¹, and its kinetic energy is 90% Cs. Adding (2.5 meV)² to the square of each vibration's energy changes the coupling by more than our limit of 8%.", "ε∞ is 3.81 and ε₀ is 9.21, and 1/ε∞ − 1/ε₀, as a mean over directions, is 0.153. The longitudinal polar modes that screen most lie between 3 and 43 meV. One mean stands for them only roughly. Of all this, only ε∞ counts as a value.", "Electrons, at Γ: the conductivity mass is 0.37, and α uses ⟨√m⟩² = 0.37. Summed over the polar modes, α is 2.85, and with a mean phonon of 17 meV the length √(ħ/2mω) is 24.4 Å. The polaron is bound by 51.3 meV, and its mass is 0.66. None of these numbers for the electrons counts as a value, since they rest on that soft vibration.", "Holes, at Γ: the conductivity mass is 3.4, and α uses ⟨√m⟩² = 4.2. Summed over the polar modes, α is 9.12, and with a mean phonon of 18 meV the length √(ħ/2mω) is 7.1 Å. The polaron is bound by 212 meV, and its mass is 900. With the band's anisotropy, the coupling is taken to add to the polaron's mass as α = 11.84 would in a round band. By direction and band, the masses run from about 1.7 to 9.7 or more, so one mass stands for them only roughly. The polaron's binding and mass are unsure, since so strongly coupled a carrier may well trap itself and hop, which a large polaron's model doesn't describe. None of these numbers for the holes counts as a value, since they rest on that soft vibration."]}, "run_times": {"this_property": ["r²SCAN+rVV10 finite-difference Γ-point phonons with their ground state (22 atoms, 24 k-points): 9.0 min on 16 vCPUs (AMD EPYC).", "r²SCAN DFPT permittivity and Born charges with their ground state (22 atoms, 24 k-points, further k-points of its own for the field's response): 60 s on 16 vCPUs (AMD EPYC).", "r²SCAN+rVV10 single point with band energies (22 atoms, 12 k-points, bands at 189 k-points): 68 s on 16 vCPUs (Intel Xeon).", "Together these used 3.0 vCPU-hours."]}}